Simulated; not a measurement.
{"formula": "Nb3SiB", "space_group": "P4/mbm", "property": "random alloy", "of": {"alloy": "Nb3(Si1-xBx)2", "x": 0.5}, "method": {"name": "r²SCAN on a special quasirandom cell of 60 atoms, at 0 K and without the entropy of mixing", "program": "The DFT code, and icet 4.0 for the arrangement", "known_error": "We have no test on such alloys, and in our tests on eight alloys of two metals, the mixing energy missed the measured or fitted one by 17 meV per atom on average, and by 48 in Cu–Au."}, "notes": ["Neither end member was found to have moments, and the cell was calculated without spin.", "The formation energy is relative to bcc Nb, diamond Si and α-rhombohedral B."], "values": {"mixing_energy_meV_per_atom": 44.4, "interaction_parameter_eV_per_shared_site": 0.444, "formation_energy_eV_per_atom": -0.664, "density_g_per_cm3": 7.37, "volume_Å3_per_atom": 14.32, "volume_above_vegards_law_percent": 0.7, "mean_nearest_neighbour_distances_Å": {"Si–Si": 2.31, "Si–B": 2.16, "B–B": 1.96}}, "structure": {"cell": {"a": 6.484, "c": 3.406}, "sites": [["Nb", "2a", 0, 0, 0], ["Nb", "4h", 0.1759, 0.6759, 0.5], [{"Si": 0.5, "B": 0.5}, "4g", 0.383, 0.883, 0]], "relaxed_in": "r²SCAN", "starting_structure": "one between the relaxed Nb3Si2 and Nb3B2, both begun in the structure of Nb3Si2, which is a calculated one from the Materials Project"}, "ground_state": {"method": "r²SCAN", "program": "dft", "energy_above_hull_meV_per_atom": 92}, "notes_on_the_results": {"notes": ["Among measured and predicted phases the hull is of Nb5Si3 (I4/mcm), Nb5SiB2 (I4/mcm) and NbB (Cmcm), and lies 48 meV per atom below the end members in this structure, from which the mixing energy is taken.", "The mixing energy takes the end members on the cell's own k-points, and would be 44.5 meV per atom with them on their usual meshes. In our tests on small cells of metals, the k-points left errors of up to 4 meV per atom in the mixing energy.", "The distances are means over each shared site's nearest atom.", "The structure is the supercell's average, in Nb3Si2's symmetry, and the atoms lie up to 0.14 Å from its sites. A learned potential took the relaxation's first steps, and DFT finished it."]}, "run_times": {"this_property": ["r²SCAN single point, 9 runs: from 6 s (10 atoms, 192 k-points, light settings) to 21 s (20 atoms, 96 k-points, spin-polarised, light settings) on 4 vCPUs (AMD EPYC), summing to 1.9 min.", "r²SCAN single point, 2 runs (20 atoms, 96 k-points, spin-polarised, light settings): 9 to 11 s each on 16 vCPUs (AMD EPYC).", "r²SCAN relaxation (10 atoms, 224 k-points, 6 steps): 16 s on 4 vCPUs (AMD EPYC).", "r²SCAN single point with band energies (10 atoms, 256 k-points, bands at 158 k-points): 9 s on 16 vCPUs (AMD EPYC).", "The learned potential PET-MAD, first guess at the structure, which DFT may not use (10 atoms): 9 s on 4 vCPUs (AMD EPYC).", "r²SCAN single point, 12 runs: from 6 s (10 atoms, 252 k-points, light settings) to 22 s (20 atoms, 128 k-points, spin-polarised, light settings) on 4 vCPUs (AMD EPYC), summing to 2.1 min.", "r²SCAN single point, 5 runs: from 10 s (20 atoms, 160 k-points, spin-polarised, light settings) to 2.4 min (60 atoms, 120 k-points) on 16 vCPUs (AMD EPYC), summing to 3.4 min.", "r²SCAN relaxation, 2 runs (10 atoms): 9 s (300 k-points, 5 steps) and 10 s (108 k-points, 7 steps) on 4 vCPUs (AMD EPYC).", "r²SCAN relaxation (60 atoms, 48 k-points, 5 steps): 2.4 min on 16 vCPUs (AMD EPYC).", "r²SCAN single point with band energies (10 atoms, 350 k-points, bands at 183 k-points): 7 s on 16 vCPUs (AMD EPYC).", "The learned potential PET-MAD, relaxations of the shaken end members, with the choice of their supercell (60 atoms): 23 s on 4 vCPUs (Intel Xeon).", "icet and the learned potential PET-MAD, search for a special quasirandom structure, and its relaxation to start DFT from (60 atoms): 33 s on 4 vCPUs (Intel Xeon).", "Together these used 2.1 vCPU-hours.", "Its runs, timed or not, include those on its pure end members."]}}